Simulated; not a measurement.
{"formula": "CaPdIn", "space_group": "Pnma", "property": "surface energy and work function", "of": {"face": "(1 0 1)", "termination": "CaPd, with Ca at 0.37 Å beneath it as cut"}, "method": {"name": "r²SCAN on a slab", "program": "dft", "known_error": "In our r²SCAN tests, work functions were 0.2 eV too low on average and up to 0.7 (37 faces of 16 crystals), and five elements' mean surface energies within 21% of measurement; compounds' are untested."}, "notes": ["The surface stress is rough: in our test on one face of a metal, it went from 0.8 to 1.9 N/m with the mesh and the thickness.", "The cut breaks 12.2 Ca–In (3.36 to 3.48 Å), 12.2 Ca–Pd (3.11 to 3.15 Å), 8.1 Ca–Ca (3.76 Å) and 4.1 Pd–In (2.78 Å) bonds per nm², for the two new faces together.", "The slab is bare and stoichiometric. A learned potential (PET-OMat) chose its cut and starting positions, from which r²SCAN relaxed it. A reconstruction may have been missed, and no other thickness was tried."], "values": {"surface_energy_J_per_m2": 0.83, "work_function_eV": 3.14, "tensile_surface_stress_averaged_over_directions_N_per_m": 1.0, "outer_atoms_move_out_from_slab_middle_A": {"Ca": -0.02, "Pd": -0.19}}, "structure": {"cell": {"a": 7.318, "b": 4.395, "c": 8.444}, "sites": [["Ca", "4c", 0.0323, 0.25, 0.1786], ["Pd", "4c", 0.2697, 0.25, 0.8736], ["In", "4c", 0.1469, 0.25, 0.5623]], "relaxed_in": "r²SCAN", "starting_structure": "a calculated one from the Materials Project", "slab": {"atoms": 24, "thickness_A": 11.1, "surface_cell": {"a": 4.39, "b": 11.17, "gamma": 90.0}}}, "ground_state": {"method": "r²SCAN", "program": "dft", "energy_above_hull_meV_per_atom": 0, "magnetic_order": "none"}, "run_times": {"this_property": ["The learned potential PET-OMat, first guess at the structure, which DFT may not use (12 atoms): 7 s on 4 vCPUs (AMD EPYC).", "The learned potential PET-OMat, screening and relaxations of candidate slabs, 3 runs (at most 112 atoms): from 36 s (1 face) to 2.5 min (13 faces) on 16 vCPUs, summing to 3.8 min.", "r²SCAN relaxation in a fixed cell, 4 runs (24 atoms, cell with vacuum, 4 steps): from 25 s to 43 s (both of those: 45 k-points) on 16 vCPUs (AMD EPYC), summing to 2.3 min.", "r²SCAN single point, 7 runs: from 20 s (12 atoms, 819 k-points) to 71 s (24 atoms, 104 k-points, cell with vacuum) on 16 vCPUs (AMD EPYC), summing to 4.3 min.", "Together these used 2.8 vCPU-hours.", "These runs were for 4 cuts of its faces together."]}}